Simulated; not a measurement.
{"formula": "ZrHg3", "space_group": "Pm-3m", "property": "surface energy and work function", "of": {"face": "(1 0 0)", "terminations": ["ZrHg, with 2 Hg at 2.20 Å beneath it as cut", "2 Hg, with ZrHg at 2.20 Å beneath it as cut"]}, "method": {"name": "r²SCAN on a slab", "program": "dft", "known_error": "In our r²SCAN tests, work functions were 0.2 eV too low on average and up to 0.7 (37 faces of 16 crystals), and five elements' mean surface energies within 21% of measurement; compounds' are untested."}, "notes": ["The surface stress is rough: in our test on one face of a metal, it went from 0.8 to 1.9 N/m with the mesh and the thickness.", "The cut breaks 20.6 Hg–Hg (3.12 Å) and 20.6 Zr–Hg (3.12 Å) bonds per nm², for the two new faces together.", "The slab's two sides differ, so its energy and stress are their means, and any pair of numbers is in the order of the terminations.", "The slab is bare and stoichiometric. A learned potential (PET-OMat) chose its cut and starting positions, from which r²SCAN relaxed it, with its middle held. A reconstruction may have been missed, and no other thickness was tried.", "The values leave out spin–orbit coupling."], "caution": "The crystal's structure or ground state is in some doubt; see the notes after the results.", "structure": {"cell": {"a": 4.409}, "sites": [["Zr", "1a", 0, 0, 0], ["Hg", "3c", 0, 0.5, 0.5]], "relaxed_in": "r²SCAN", "starting_structure": "a measured one from the Crystallography Open Database", "slab": {"atoms": 16, "thickness_A": 17.6, "surface_cell": {"a": 4.41, "b": 4.41, "gamma": 90.0}}}, "values": {"mean_surface_energy_J_per_m2": 0.96, "work_function_eV": [3.98, 3.84], "mean_tensile_surface_stress_averaged_over_directions_N_per_m": 1.2, "outer_atoms_move_out_from_slab_middle_A": [{"Zr": -0.19, "Hg": 0.23}, {"Hg": -0.02}]}, "ground_state": {"method": "r²SCAN", "program": "dft", "energy_above_hull_meV_per_atom": 6, "magnetic_order": "none"}, "notes_on_the_results": {"notes": ["Another cut of this face gives 1.01 J/m².", "The remaining notes are on the crystal's structure and ground state.", "Learned potentials relaxed some other structures of this formula and put them higher, and DFT didn't calculate them, so one may still be lower."]}, "run_times": {"this_property": ["The learned potential PET-OMat, first guess at the structure, which DFT may not use (4 atoms): 6 s on 4 vCPUs (AMD EPYC).", "The learned potential PET-OMat, screening and relaxations of candidate slabs, 3 runs (at most 112 atoms): from 25 s (1 face) to 1.9 min (9 faces) on 16 vCPUs (Intel Xeon), summing to 2.7 min.", "r²SCAN relaxation in a fixed cell, 5 runs (cell with vacuum): from 18 s (24 atoms, 36 k-points, 4 steps) to 55 s (20 atoms, 54 k-points, 5 steps) on 16 vCPUs, summing to 3.2 min.", "r²SCAN single point, 5 runs (cell with vacuum): from 14 s (24 atoms, 81 k-points) to 38 s (20 atoms, 117 k-points) on 16 vCPUs (AMD EPYC), summing to 2.2 min.", "r²SCAN single point, 4 runs: from 19 s (4 atoms, 2,535 k-points) to 46 s (4 atoms, 2,457 k-points) on 4 vCPUs (Intel Xeon), summing to 2.3 min.", "Together these used 2.3 vCPU-hours.", "These runs were for 5 cuts of its faces together."]}}